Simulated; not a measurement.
{"formula": "AgPbPuCl6", "space_group": "P4_2nm", "property": "magnetic ground state among collinear orders", "method": {"name": "r²SCAN+U (U = 1 eV on Pu)", "program": "dft", "known_error": "Our tests don't give its error for the magnetic order of a compound of Np or Pu, and it can choose the wrong order, or give one to a crystal that really has none."}, "notes": ["The moments are spins alone, and a site's is that within a sphere whose radius is about 0.4 of its atom's shortest bond.", "The values with spin–orbit coupling rest on a further run, with no atom moved and the spins started along c. All the others leave it out. A small change in an actinide's spin doesn't show that the coupling matters little.", "The moments on plutonium are the spins alone, without the orbital moment, which opposes the spin and is usually as large or larger. The real moments on plutonium, and their order, may be quite different, or they may vanish. With five 5f electrons plutonium's real moment is about 1 μB at most, and with six it is zero, so a larger spin here doesn't mean a larger real moment.", "With spin–orbit coupling a gap in r²SCAN+U is usually too narrow, so it needn't be nearer the real one than the gap without."], "caution": "Some of these results are doubtful; see the notes after them.", "structure": {"cell": {"a": 6.522, "c": 12.792}, "sites": [["Ag", "2a", 0, 0, 0], ["Pb", "2a", 0, 0, 0.3321], ["Pu", "2a", 0, 0, 0.6652], ["Cl", "4c", 0.1884, 0.1884, 0.8326], ["Cl", "4c", 0.1995, 0.1995, 0.5063], ["Cl", "4c", 0.2037, 0.2037, 0.1585]], "relaxed_in": "r²SCAN+U (U = 1 eV on Pu)", "starting_structure": "a calculated one from the Alexandria database"}, "values": {"magnetic_order": "ferromagnetic", "kind_of_order_is_decided_in_this_method": false, "net_moment_μB_per_formula_unit": 5.0, "magnetisation_T": 0.21, "site_moments_μB": {"Pu": 4.73}, "with_spin_orbit": {"sizes_of_spin_moments_μB": {"Pu": 4.57}, "net_spin_moment_μB_per_formula_unit": 4.85}, "without_it_on_the_same_k_points": {"sizes_of_spin_moments_μB": {"Pu": 4.73}, "net_spin_moment_μB_per_formula_unit": 5.0}, "list_of_orders": [{"order": "spins opposed in half of the Pu–Pu pairs at 6.52 Å and half at 7.89 Å", "energy_meV_per_magnetic_atom": 0.0}, {"order": "parallel spins", "energy_meV_per_magnetic_atom": 0}, {"order": "spins opposed in none of the Pu–Pu pairs at 6.52 Å and half at 7.89 Å", "energy_meV_per_magnetic_atom": 0.0}, {"order": "spins opposed in none of the Pu–Pu pairs at 6.52 Å and all at 7.89 Å", "energy_meV_per_magnetic_atom": 0.1}, {"order": "spins opposed in all of the Pu–Pu pairs at 6.52 Å and none at 7.89 Å", "energy_meV_per_magnetic_atom": 0.2}]}, "ground_state": {"method": "r²SCAN+U", "program": "dft", "energy_above_hull_meV_per_atom": 40}, "notes_on_the_results": {"notes": ["By their coarse meshes of k-points, the list's energies can be several meV off.", "The lowest orders that were compared lie within 1 meV per magnetic atom of each other, so in this method the crystal would order only below about 10 K, if at all, unless other pairs of spins couple more strongly.", "The magnetic order is undecided, since the lowest states are too close to rank with confidence. One of them has opposed spins and no net moment, and the values are for another.", "No state is clearly lower than this one, of those found from seven collinear starts. The list's distances and energies, per Pu, are from rougher runs with fewer k-points, on the structure relaxed from parallel spins. With the full k-points, and relaxed only where that promised a gain, the best other state lies 0.1 meV per Pu lower. That is so slight that parallel spins are shown by convention. The list leaves out further states, from +0.3 up.", "The electrons with a U may settle in several states, and this is the lowest that a search found in this cell."]}}